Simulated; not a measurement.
{"formula": "CsFe(CN)3", "space_group": "Fm-3m", "property": "band gap", "method": {"name": "HSE06, without phonons or spin–orbit coupling, but for the values that name the coupling", "program": "dft", "known_error": "In our tests on eight compounds of Cr, Fe, Co or Ni without moments, HSE06's gap was always wider than the measured one, by 0.5 to 2.3 eV, about as much as it lay above plain r²SCAN's."}, "notes": ["If this gap lies between the filled and the empty d levels of Fe, HSE06 may overstate it, since in pyrite it sets such levels over 1 eV farther apart than GW does (Zhang and Jiang, 2021, Front. Chem. 9, 747972)."], "structure": {"cell": {"a": 9.977}, "sites": [["Cs", "8c", 0.25, 0.25, 0.25], ["Fe", "4a", 0, 0, 0], ["Fe", "4b", 0.5, 0.5, 0.5], ["C", "24e", 0.1897, 0, 0], ["N", "24e", 0.3069, 0, 0]], "relaxed_in": "r²SCAN", "starting_structure": "a calculated one from the Open Quantum Materials Database"}, "values": {"band_gap_eV": 5.1, "gap_type": "direct", "valence_top_at": "Γ", "conduction_bottom_at": "Γ", "least_direct_gap_eV": 5.1, "band_gap_with_spin_orbit_eV": 5.06}, "ground_state": {"method": "r²SCAN", "program": "dft", "energy_above_hull_meV_per_atom": 0, "band_gap_eV": 2.81, "magnetic_order": "none"}, "notes_on_the_results": {"notes": ["The gap with spin–orbit coupling is HSE06's, less the 0.04 eV that the coupling takes from the gap in r²SCAN on this structure."]}, "run_times": {"this_property": ["HSE06 single point (16 atoms, 4×4×4 k-mesh): 8 s on 16 vCPUs (AMD EPYC).", "r²SCAN+SOC single point with band energies (16 atoms, 4×4×4 k-mesh, with a search for the band edges over many further k-points): 5 s on 16 vCPUs (AMD EPYC).", "Together these used 3.5 vCPU-minutes.", "Of these, the runs added for a study of the band edges with spin–orbit coupling (methods run: r²SCAN+SOC) used 80 vCPU-seconds.", "A calculation may also rest on runs that weren't added for it."]}}